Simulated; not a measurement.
{"series": "Quadrupole couplings: added H atoms in amorphous In–Ga–Zn oxides with In:Zn = 1:1", "what_changes": "Ga's share of the cations, and the rate of cooling where the members' names differ in it", "about": "These values are gathered from the members' own records, and the series may have further members that aren't given here. A pair of members is compared in the methods that have both. The methods disagree on it if two put it in opposite orders, each by more than any stated margin, and it's otherwise too close to tell if one is within that margin. Signs are counted likewise. A percentage is null where the mean size is within the margin. Agreement between methods doesn't show that they're right.", "quantities": [{"quantity": "the mean over a film of the size of ²H's C_Q at a hydroxyl's H at charge +1, in MHz", "methods_and_checks": ["Plane-wave PAW DFT in VASP 6.6.1, with the potentials In_d, Ga_d_GW, Zn, O and H, at 450 eV, in a periodic amorphous cell of about 72 metal atoms, made self-consistent at the one k-point (¼, ¼, ¼). Each run begins with a rough one in PBEsol, which in a charged cell gives a BRMIX warning, as it starts from neutral atoms. Every run is a single point at a structure that r²SCAN relaxed in our DFT code, in a cell that a learned potential had quenched. A defect's structure is a minimum from a search about one site. It needn't be the lowest there, nor its charge the stable one. The cell has one defect for about 100 O, and a uniform background cancels any charge. Its O are matched to the perfect film's by the least movement, which also names any vacant site, and a distance from the defect is from the nearest of that site and its H. r²SCAN and LAK are meta-GGAs, and HSE06 is a screened hybrid. A quadrupole coupling, as NMR sees it, is C_Q = eQV_zz/h, where V_zz is the largest principal value in size of the electric field gradient at the nucleus, with the atoms at rest and no spin. η is that tensor's asymmetry, from 0 to 1, and near 1 the sign of C_Q means little. Q is 2.85783 for ²H, −25.58 for ¹⁷O, 772 for ¹¹⁵In, 107 for ⁷¹Ga and 122 for ⁶⁷Zn, in mb (Pyykkö, Mol. Phys. 116, 1328, 2018), the last good to 8%. The cores are frozen, so their polarisation is left out. The atoms described are any H, any hydroxyl's O, the nearest metal to any H on metal and, where electrons are trapped, the nearby metal or pair of metals whose spheres gain most s electrons in r²SCAN. Beside an H, those must also match the metals that hold the electrons in our DFT code. If that leaves no O or no metal, the most changed one is added, which is that within 4 Å whose 1s level the defect moves most, up or down. In, Ga and Zn count as bonded to O within 2.65, 2.35 and 2.5 Å, and to H within 2.45, 2.2 and 2.25, and H to O within 1.3. Against PySCF's r²SCAN with all electrons in 11 small molecules, the gradients at In, Ga and Zn were on average 10 to 12% too small with the usual potentials, and 2 to 4% with semicore ones, which free the next s and p shells. With either they were about 4% too small at O, and 3% too large at H. In four cells of amorphous InGaZnO₄, semicore potentials raised In's by 10%, Ga's by 9% and Zn's by 4%. No value here is corrected for that. In five defects' cells with the usual potentials, a cutoff of 600 eV or four k-points moved an element's in r²SCAN by under 1% on average. No larger cell was tried, and no second code has repeated a film. Against seven measured couplings of Zn, Ga and O in crystalline oxides and hydroxides, r²SCAN's median miss was 20%, which misses our bar of 15%, LAK's 20% and HSE06's 18%. r²SCAN's were 20 to 26% too small at three Ga, 43% at the one Zn, and up to 17% too large at three O. With semicore potentials, which we tried afterwards, its median miss was 18%. We found none at In or H, or in a film. Sites with no such form, which can be most of them, give no value. Two sites that lead to one form count once, and a quantity is over those that have it in all its methods. The methods share their atoms, so they can agree on a difference that is only the sample's scatter."], "members": [{"member": "In:Ga:Zn = 1:0:1, cooled at 10 K/ps", "note": "Over 28 values, with a standard error of about 0.011. In 11, the form leaves a lasting rearrangement of the film. In 1, the form relaxes to another structure in HSE06. In 1, the form lies over another that a wider search found at its site.", "r²SCAN": 0.215, "LAK": 0.213, "HSE06": 0.216}, {"member": "In:Ga:Zn = 2:1:2, cooled at 10 K/ps", "note": "Over 28 values, with a standard error of about 0.009. In 8, the form leaves a lasting rearrangement of the film. In 5, the form lies over another that a wider search found at its site. In 1, the form relaxes to another structure in HSE06.", "r²SCAN": 0.228, "LAK": 0.226, "HSE06": 0.228}, {"member": "In:Ga:Zn = 1:1:1, cooled at 10 K/ps", "note": "Over 66 values, with a standard error of about 0.005. In 13, the form lies over another that a wider search found at its site. In 21, the form leaves a lasting rearrangement of the film. In 1, the form relaxes to another structure in HSE06.", "r²SCAN": 0.24, "LAK": 0.238, "HSE06": 0.241}, {"member": "In:Ga:Zn = 1:2:1, cooled at 10 K/ps", "note": "Over 32 values, with a standard error of about 0.007. In 2, the form lies over another that a wider search found at its site. In 7, the form leaves a lasting rearrangement of the film.", "r²SCAN": 0.244, "LAK": 0.243, "HSE06": 0.245}, {"member": "In:Ga:Zn = 1:4:1, cooled at 10 K/ps", "note": "Over 32 values, with a standard error of about 0.009. In 5, the form leaves a lasting rearrangement of the film. In 2, the form lies over another that a wider search found at its site.", "r²SCAN": 0.245, "LAK": 0.244, "HSE06": 0.246}], "agreement": {"margin": 0.015, "all methods": {"on_each_member's_sign": {"agree": 5, "disagree": 0}, "on_each_pair's_order": {"agree": 5, "disagree": 0, "too_close_to_tell": 5}}, "LAK against r²SCAN": {"on_each_member's_sign": {"agree": 5, "disagree": 0}, "on_each_pair's_order": {"agree": 5, "disagree": 0, "too_close_to_tell": 5}, "mean_difference": -0.0016, "mean_absolute_difference_as_percent_of_the_mean_size": 0.7, "mean_absolute_difference_in_changes_between_members_as_percent_of_their_mean_size": 3.9}, "HSE06 against r²SCAN": {"on_each_member's_sign": {"agree": 5, "disagree": 0}, "on_each_pair's_order": {"agree": 5, "disagree": 0, "too_close_to_tell": 5}, "mean_difference": 0.0008, "mean_absolute_difference_as_percent_of_the_mean_size": 0.3, "mean_absolute_difference_in_changes_between_members_as_percent_of_their_mean_size": 2.6}}}, {"quantity": "the mean over a film of the size of ²H's C_Q at a hydroxyl's H at charge −1 (with two electrons trapped on metals), in MHz", "methods_and_checks": ["Plane-wave PAW DFT in VASP 6.6.1, with the potentials In_d, Ga_d_GW, Zn, O and H, at 450 eV, in a periodic amorphous cell of about 72 metal atoms, made self-consistent at the one k-point (¼, ¼, ¼). Each run begins with a rough one in PBEsol, which in a charged cell gives a BRMIX warning, as it starts from neutral atoms. Every run is a single point at a structure that r²SCAN relaxed in our DFT code, in a cell that a learned potential had quenched. A defect's structure is a minimum from a search about one site. It needn't be the lowest there, nor its charge the stable one. The cell has one defect for about 100 O, and a uniform background cancels any charge. Its O are matched to the perfect film's by the least movement, which also names any vacant site, and a distance from the defect is from the nearest of that site and its H. r²SCAN and LAK are meta-GGAs, and HSE06 is a screened hybrid. A quadrupole coupling, as NMR sees it, is C_Q = eQV_zz/h, where V_zz is the largest principal value in size of the electric field gradient at the nucleus, with the atoms at rest and no spin. η is that tensor's asymmetry, from 0 to 1, and near 1 the sign of C_Q means little. Q is 2.85783 for ²H, −25.58 for ¹⁷O, 772 for ¹¹⁵In, 107 for ⁷¹Ga and 122 for ⁶⁷Zn, in mb (Pyykkö, Mol. Phys. 116, 1328, 2018), the last good to 8%. The cores are frozen, so their polarisation is left out. The atoms described are any H, any hydroxyl's O, the nearest metal to any H on metal and, where electrons are trapped, the nearby metal or pair of metals whose spheres gain most s electrons in r²SCAN. Beside an H, those must also match the metals that hold the electrons in our DFT code. If that leaves no O or no metal, the most changed one is added, which is that within 4 Å whose 1s level the defect moves most, up or down. In, Ga and Zn count as bonded to O within 2.65, 2.35 and 2.5 Å, and to H within 2.45, 2.2 and 2.25, and H to O within 1.3. Against PySCF's r²SCAN with all electrons in 11 small molecules, the gradients at In, Ga and Zn were on average 10 to 12% too small with the usual potentials, and 2 to 4% with semicore ones, which free the next s and p shells. With either they were about 4% too small at O, and 3% too large at H. In four cells of amorphous InGaZnO₄, semicore potentials raised In's by 10%, Ga's by 9% and Zn's by 4%. No value here is corrected for that. In five defects' cells with the usual potentials, a cutoff of 600 eV or four k-points moved an element's in r²SCAN by under 1% on average. No larger cell was tried, and no second code has repeated a film. Against seven measured couplings of Zn, Ga and O in crystalline oxides and hydroxides, r²SCAN's median miss was 20%, which misses our bar of 15%, LAK's 20% and HSE06's 18%. r²SCAN's were 20 to 26% too small at three Ga, 43% at the one Zn, and up to 17% too large at three O. With semicore potentials, which we tried afterwards, its median miss was 18%. We found none at In or H, or in a film. Sites with no such form, which can be most of them, give no value. Two sites that lead to one form count once, and a quantity is over those that have it in all its methods. The methods share their atoms, so they can agree on a difference that is only the sample's scatter."], "members": [{"member": "In:Ga:Zn = 1:0:1, cooled at 10 K/ps", "note": "Over 30 values, with a standard error of about 0.009. In 16, the form leaves a lasting rearrangement of the film. In 30, the form is of a sort that in HSE06 is almost never as stable as charge +1, except in Ga-rich films with no In. In 24, the form is shallow in r²SCAN, and may ionise in a larger cell. In 6, the form lies over another that a wider search found at its site. In 1, the form relaxes to another structure in HSE06.", "r²SCAN": 0.232, "LAK": 0.23, "HSE06": 0.233}, {"member": "In:Ga:Zn = 2:1:2, cooled at 10 K/ps", "note": "Over 30 values, with a standard error of about 0.009. In 19, the form is shallow in r²SCAN, and may ionise in a larger cell. In 19, the form leaves a lasting rearrangement of the film. In 30, the form is of a sort that in HSE06 is almost never as stable as charge +1, except in Ga-rich films with no In. In 6, the form lies over another that a wider search found at its site. In 2, the form relaxes to another structure in HSE06.", "r²SCAN": 0.234, "LAK": 0.232, "HSE06": 0.235}, {"member": "In:Ga:Zn = 1:1:1, cooled at 10 K/ps", "note": "Over 64 values, with a standard error of about 0.005. In 30, the form is shallow in r²SCAN, and may ionise in a larger cell. In 41, the form leaves a lasting rearrangement of the film. In 15, the form lies over another that a wider search found at its site. In 64, the form is of a sort that in HSE06 is almost never as stable as charge +1, except in Ga-rich films with no In. In 4, the form relaxes to another structure in HSE06.", "r²SCAN": 0.242, "LAK": 0.241, "HSE06": 0.243}, {"member": "In:Ga:Zn = 1:2:1, cooled at 10 K/ps", "note": "Over 33 values, with a standard error of about 0.008. In 33, the form is of a sort that in HSE06 is almost never as stable as charge +1, except in Ga-rich films with no In. In 22, the form leaves a lasting rearrangement of the film. In 4, the form lies over another that a wider search found at its site. In 12, the form is shallow in r²SCAN, and may ionise in a larger cell.", "r²SCAN": 0.252, "LAK": 0.251, "HSE06": 0.254}, {"member": "In:Ga:Zn = 1:4:1, cooled at 10 K/ps", "note": "Over 34 values, with a standard error of about 0.009. In 18, the form leaves a lasting rearrangement of the film. In 34, the form is of a sort that in HSE06 is almost never as stable as charge +1, except in Ga-rich films with no In. In 6, the form is shallow in r²SCAN, and may ionise in a larger cell. In 5, the form lies over another that a wider search found at its site. In 1, the form relaxes to another structure in HSE06.", "r²SCAN": 0.237, "LAK": 0.235, "HSE06": 0.238}], "agreement": {"margin": 0.013, "all methods": {"on_each_member's_sign": {"agree": 5, "disagree": 0}, "on_each_pair's_order": {"agree": 3, "disagree": 0, "too_close_to_tell": 7}}, "LAK against r²SCAN": {"on_each_member's_sign": {"agree": 5, "disagree": 0}, "on_each_pair's_order": {"agree": 3, "disagree": 0, "too_close_to_tell": 7}, "mean_difference": -0.0016, "mean_absolute_difference_as_percent_of_the_mean_size": 0.7, "mean_absolute_difference_in_changes_between_members_as_percent_of_their_mean_size": null}, "HSE06 against r²SCAN": {"on_each_member's_sign": {"agree": 5, "disagree": 0}, "on_each_pair's_order": {"agree": 3, "disagree": 0, "too_close_to_tell": 7}, "mean_difference": 0.0012, "mean_absolute_difference_as_percent_of_the_mean_size": 0.5, "mean_absolute_difference_in_changes_between_members_as_percent_of_their_mean_size": null}}}, {"quantity": "the mean over a film of the size of ²H's C_Q at an H on metal at charge −1, in MHz", "methods_and_checks": ["Plane-wave PAW DFT in VASP 6.6.1, with the potentials In_d, Ga_d_GW, Zn, O and H, at 450 eV, in a periodic amorphous cell of about 72 metal atoms, made self-consistent at the one k-point (¼, ¼, ¼). Each run begins with a rough one in PBEsol, which in a charged cell gives a BRMIX warning, as it starts from neutral atoms. Every run is a single point at a structure that r²SCAN relaxed in our DFT code, in a cell that a learned potential had quenched. A defect's structure is a minimum from a search about one site. It needn't be the lowest there, nor its charge the stable one. The cell has one defect for about 100 O, and a uniform background cancels any charge. Its O are matched to the perfect film's by the least movement, which also names any vacant site, and a distance from the defect is from the nearest of that site and its H. r²SCAN and LAK are meta-GGAs, and HSE06 is a screened hybrid. A quadrupole coupling, as NMR sees it, is C_Q = eQV_zz/h, where V_zz is the largest principal value in size of the electric field gradient at the nucleus, with the atoms at rest and no spin. η is that tensor's asymmetry, from 0 to 1, and near 1 the sign of C_Q means little. Q is 2.85783 for ²H, −25.58 for ¹⁷O, 772 for ¹¹⁵In, 107 for ⁷¹Ga and 122 for ⁶⁷Zn, in mb (Pyykkö, Mol. Phys. 116, 1328, 2018), the last good to 8%. The cores are frozen, so their polarisation is left out. The atoms described are any H, any hydroxyl's O, the nearest metal to any H on metal and, where electrons are trapped, the nearby metal or pair of metals whose spheres gain most s electrons in r²SCAN. Beside an H, those must also match the metals that hold the electrons in our DFT code. If that leaves no O or no metal, the most changed one is added, which is that within 4 Å whose 1s level the defect moves most, up or down. In, Ga and Zn count as bonded to O within 2.65, 2.35 and 2.5 Å, and to H within 2.45, 2.2 and 2.25, and H to O within 1.3. Against PySCF's r²SCAN with all electrons in 11 small molecules, the gradients at In, Ga and Zn were on average 10 to 12% too small with the usual potentials, and 2 to 4% with semicore ones, which free the next s and p shells. With either they were about 4% too small at O, and 3% too large at H. In four cells of amorphous InGaZnO₄, semicore potentials raised In's by 10%, Ga's by 9% and Zn's by 4%. No value here is corrected for that. In five defects' cells with the usual potentials, a cutoff of 600 eV or four k-points moved an element's in r²SCAN by under 1% on average. No larger cell was tried, and no second code has repeated a film. Against seven measured couplings of Zn, Ga and O in crystalline oxides and hydroxides, r²SCAN's median miss was 20%, which misses our bar of 15%, LAK's 20% and HSE06's 18%. r²SCAN's were 20 to 26% too small at three Ga, 43% at the one Zn, and up to 17% too large at three O. With semicore potentials, which we tried afterwards, its median miss was 18%. We found none at In or H, or in a film. Sites with no such form, which can be most of them, give no value. Two sites that lead to one form count once, and a quantity is over those that have it in all its methods. The methods share their atoms, so they can agree on a difference that is only the sample's scatter."], "members": [{"member": "In:Ga:Zn = 1:0:1, cooled at 10 K/ps", "note": "Over 29 values, with a standard error of about 0.003. In 29, the form is of a sort that usually isn't the lowest at this charge. In 11, the form leaves a lasting rearrangement of the film. In 1, the form is shallow in r²SCAN, and may ionise in a larger cell. In 1, the form lies over another that a wider search found at its site. In 1, the form relaxes to another structure in HSE06.", "r²SCAN": 0.055, "LAK": 0.057, "HSE06": 0.056}, {"member": "In:Ga:Zn = 2:1:2, cooled at 10 K/ps", "note": "Over 28 values, with a standard error of about 0.003. In 28, the form is of a sort that usually isn't the lowest at this charge. In 8, the form leaves a lasting rearrangement of the film. In 1, the form relaxes to another structure in HSE06.", "r²SCAN": 0.057, "LAK": 0.059, "HSE06": 0.058}, {"member": "In:Ga:Zn = 1:1:1, cooled at 10 K/ps", "note": "Over 66 values, with a standard error of about 0.002. In 5, the form lies over another that a wider search found at its site. In 66, the form is of a sort that usually isn't the lowest at this charge. In 22, the form leaves a lasting rearrangement of the film. In 3, the form relaxes to another structure in HSE06.", "r²SCAN": 0.062, "LAK": 0.064, "HSE06": 0.064}, {"member": "In:Ga:Zn = 1:2:1, cooled at 10 K/ps", "note": "Over 31 values, with a standard error of about 0.003. In 17, the form leaves a lasting rearrangement of the film. In 31, the form is of a sort that usually isn't the lowest at this charge.", "r²SCAN": 0.066, "LAK": 0.068, "HSE06": 0.067}, {"member": "In:Ga:Zn = 1:4:1, cooled at 10 K/ps", "note": "Over 32 values, with a standard error of about 0.004. In 32, the form is of a sort that usually isn't the lowest at this charge. In 11, the form leaves a lasting rearrangement of the film. In 1, the form lies over another that a wider search found at its site.", "r²SCAN": 0.067, "LAK": 0.07, "HSE06": 0.069}], "agreement": {"margin": 0.005, "all methods": {"on_each_member's_sign": {"agree": 5, "disagree": 0}, "on_each_pair's_order": {"agree": 5, "disagree": 0, "too_close_to_tell": 5}}, "LAK against r²SCAN": {"on_each_member's_sign": {"agree": 5, "disagree": 0}, "on_each_pair's_order": {"agree": 5, "disagree": 0, "too_close_to_tell": 5}, "mean_difference": 0.0022, "mean_absolute_difference_as_percent_of_the_mean_size": 3.6, "mean_absolute_difference_in_changes_between_members_as_percent_of_their_mean_size": 6.1}, "HSE06 against r²SCAN": {"on_each_member's_sign": {"agree": 5, "disagree": 0}, "on_each_pair's_order": {"agree": 5, "disagree": 0, "too_close_to_tell": 5}, "mean_difference": 0.0014, "mean_absolute_difference_as_percent_of_the_mean_size": 2.3, "mean_absolute_difference_in_changes_between_members_as_percent_of_their_mean_size": 9.1}}}, {"quantity": "the mean over a film of the size of ¹¹⁵In's C_Q at a metal with a share of the trapped electrons at charge −1 (with two electrons trapped on metals), in MHz", "methods_and_checks": ["Plane-wave PAW DFT in VASP 6.6.1, with the potentials In_d, Ga_d_GW, Zn, O and H, at 450 eV, in a periodic amorphous cell of about 72 metal atoms, made self-consistent at the one k-point (¼, ¼, ¼). Each run begins with a rough one in PBEsol, which in a charged cell gives a BRMIX warning, as it starts from neutral atoms. Every run is a single point at a structure that r²SCAN relaxed in our DFT code, in a cell that a learned potential had quenched. A defect's structure is a minimum from a search about one site. It needn't be the lowest there, nor its charge the stable one. The cell has one defect for about 100 O, and a uniform background cancels any charge. Its O are matched to the perfect film's by the least movement, which also names any vacant site, and a distance from the defect is from the nearest of that site and its H. r²SCAN and LAK are meta-GGAs, and HSE06 is a screened hybrid. A quadrupole coupling, as NMR sees it, is C_Q = eQV_zz/h, where V_zz is the largest principal value in size of the electric field gradient at the nucleus, with the atoms at rest and no spin. η is that tensor's asymmetry, from 0 to 1, and near 1 the sign of C_Q means little. Q is 2.85783 for ²H, −25.58 for ¹⁷O, 772 for ¹¹⁵In, 107 for ⁷¹Ga and 122 for ⁶⁷Zn, in mb (Pyykkö, Mol. Phys. 116, 1328, 2018), the last good to 8%. The cores are frozen, so their polarisation is left out. The atoms described are any H, any hydroxyl's O, the nearest metal to any H on metal and, where electrons are trapped, the nearby metal or pair of metals whose spheres gain most s electrons in r²SCAN. Beside an H, those must also match the metals that hold the electrons in our DFT code. If that leaves no O or no metal, the most changed one is added, which is that within 4 Å whose 1s level the defect moves most, up or down. In, Ga and Zn count as bonded to O within 2.65, 2.35 and 2.5 Å, and to H within 2.45, 2.2 and 2.25, and H to O within 1.3. Against PySCF's r²SCAN with all electrons in 11 small molecules, the gradients at In, Ga and Zn were on average 10 to 12% too small with the usual potentials, and 2 to 4% with semicore ones, which free the next s and p shells. With either they were about 4% too small at O, and 3% too large at H. In four cells of amorphous InGaZnO₄, semicore potentials raised In's by 10%, Ga's by 9% and Zn's by 4%. No value here is corrected for that. In five defects' cells with the usual potentials, a cutoff of 600 eV or four k-points moved an element's in r²SCAN by under 1% on average. No larger cell was tried, and no second code has repeated a film. Against seven measured couplings of Zn, Ga and O in crystalline oxides and hydroxides, r²SCAN's median miss was 20%, which misses our bar of 15%, LAK's 20% and HSE06's 18%. r²SCAN's were 20 to 26% too small at three Ga, 43% at the one Zn, and up to 17% too large at three O. With semicore potentials, which we tried afterwards, its median miss was 18%. We found none at In or H, or in a film. Sites with no such form, which can be most of them, give no value. Two sites that lead to one form count once, and a quantity is over those that have it in all its methods. The methods share their atoms, so they can agree on a difference that is only the sample's scatter."], "members": [{"member": "In:Ga:Zn = 1:0:1, cooled at 10 K/ps", "note": "Over 38 values, with a standard error of about 14. In 22, the form leaves a lasting rearrangement of the film. In 38, the form is of a sort that in HSE06 is almost never as stable as charge +1, except in Ga-rich films with no In. In 31, the form is shallow in r²SCAN, and may ionise in a larger cell. In 7, the form lies over another that a wider search found at its site. In 2, the form relaxes to another structure in HSE06.", "r²SCAN": 260.0, "LAK": 271.0, "HSE06": 279.0}, {"member": "In:Ga:Zn = 2:1:2, cooled at 10 K/ps", "note": "Over 34 values, with a standard error of about 14. In 22, the form is shallow in r²SCAN, and may ionise in a larger cell. In 20, the form leaves a lasting rearrangement of the film. In 34, the form is of a sort that in HSE06 is almost never as stable as charge +1, except in Ga-rich films with no In. In 8, the form lies over another that a wider search found at its site. In 3, the form relaxes to another structure in HSE06.", "r²SCAN": 269.0, "LAK": 280.0, "HSE06": 289.0}, {"member": "In:Ga:Zn = 1:1:1, cooled at 10 K/ps", "note": "Over 68 values, with a standard error of about 10. In 32, the form is shallow in r²SCAN, and may ionise in a larger cell. In 48, the form leaves a lasting rearrangement of the film. In 15, the form lies over another that a wider search found at its site. In 68, the form is of a sort that in HSE06 is almost never as stable as charge +1, except in Ga-rich films with no In. In 6, the form relaxes to another structure in HSE06.", "r²SCAN": 269.0, "LAK": 277.0, "HSE06": 287.0}, {"member": "In:Ga:Zn = 1:2:1, cooled at 10 K/ps", "note": "Over 27 values, with a standard error of about 15. In 27, the form is of a sort that in HSE06 is almost never as stable as charge +1, except in Ga-rich films with no In. In 20, the form leaves a lasting rearrangement of the film. In 4, the form lies over another that a wider search found at its site. In 11, the form is shallow in r²SCAN, and may ionise in a larger cell.", "r²SCAN": 339.0, "LAK": 347.0, "HSE06": 359.0}, {"member": "In:Ga:Zn = 1:4:1, cooled at 10 K/ps", "note": "Over 33 values, with a standard error of about 15. In 17, the form leaves a lasting rearrangement of the film. In 33, the form is of a sort that in HSE06 is almost never as stable as charge +1, except in Ga-rich films with no In. In 4, the form is shallow in r²SCAN, and may ionise in a larger cell. In 3, the form lies over another that a wider search found at its site. In 1, the form relaxes to another structure in HSE06.", "r²SCAN": 304.0, "LAK": 313.0, "HSE06": 323.0}], "agreement": {"margin": 22.0, "all methods": {"on_each_member's_sign": {"agree": 5, "disagree": 0}, "on_each_pair's_order": {"agree": 7, "disagree": 0, "too_close_to_tell": 3}}, "LAK against r²SCAN": {"on_each_member's_sign": {"agree": 5, "disagree": 0}, "on_each_pair's_order": {"agree": 7, "disagree": 0, "too_close_to_tell": 3}, "mean_difference": 9.4, "mean_absolute_difference_as_percent_of_the_mean_size": 3.3, "mean_absolute_difference_in_changes_between_members_as_percent_of_their_mean_size": 4.7}, "HSE06 against r²SCAN": {"on_each_member's_sign": {"agree": 5, "disagree": 0}, "on_each_pair's_order": {"agree": 7, "disagree": 0, "too_close_to_tell": 3}, "mean_difference": 19.2, "mean_absolute_difference_as_percent_of_the_mean_size": 6.7, "mean_absolute_difference_in_changes_between_members_as_percent_of_their_mean_size": 2.6}}}, {"quantity": "the mean over a film of the size of ¹¹⁵In's C_Q at the most changed metal within 4 Å at charge +1, in MHz", "methods_and_checks": ["Plane-wave PAW DFT in VASP 6.6.1, with the potentials In_d, Ga_d_GW, Zn, O and H, at 450 eV, in a periodic amorphous cell of about 72 metal atoms, made self-consistent at the one k-point (¼, ¼, ¼). Each run begins with a rough one in PBEsol, which in a charged cell gives a BRMIX warning, as it starts from neutral atoms. Every run is a single point at a structure that r²SCAN relaxed in our DFT code, in a cell that a learned potential had quenched. A defect's structure is a minimum from a search about one site. It needn't be the lowest there, nor its charge the stable one. The cell has one defect for about 100 O, and a uniform background cancels any charge. Its O are matched to the perfect film's by the least movement, which also names any vacant site, and a distance from the defect is from the nearest of that site and its H. r²SCAN and LAK are meta-GGAs, and HSE06 is a screened hybrid. A quadrupole coupling, as NMR sees it, is C_Q = eQV_zz/h, where V_zz is the largest principal value in size of the electric field gradient at the nucleus, with the atoms at rest and no spin. η is that tensor's asymmetry, from 0 to 1, and near 1 the sign of C_Q means little. Q is 2.85783 for ²H, −25.58 for ¹⁷O, 772 for ¹¹⁵In, 107 for ⁷¹Ga and 122 for ⁶⁷Zn, in mb (Pyykkö, Mol. Phys. 116, 1328, 2018), the last good to 8%. The cores are frozen, so their polarisation is left out. The atoms described are any H, any hydroxyl's O, the nearest metal to any H on metal and, where electrons are trapped, the nearby metal or pair of metals whose spheres gain most s electrons in r²SCAN. Beside an H, those must also match the metals that hold the electrons in our DFT code. If that leaves no O or no metal, the most changed one is added, which is that within 4 Å whose 1s level the defect moves most, up or down. In, Ga and Zn count as bonded to O within 2.65, 2.35 and 2.5 Å, and to H within 2.45, 2.2 and 2.25, and H to O within 1.3. Against PySCF's r²SCAN with all electrons in 11 small molecules, the gradients at In, Ga and Zn were on average 10 to 12% too small with the usual potentials, and 2 to 4% with semicore ones, which free the next s and p shells. With either they were about 4% too small at O, and 3% too large at H. In four cells of amorphous InGaZnO₄, semicore potentials raised In's by 10%, Ga's by 9% and Zn's by 4%. No value here is corrected for that. In five defects' cells with the usual potentials, a cutoff of 600 eV or four k-points moved an element's in r²SCAN by under 1% on average. No larger cell was tried, and no second code has repeated a film. Against seven measured couplings of Zn, Ga and O in crystalline oxides and hydroxides, r²SCAN's median miss was 20%, which misses our bar of 15%, LAK's 20% and HSE06's 18%. r²SCAN's were 20 to 26% too small at three Ga, 43% at the one Zn, and up to 17% too large at three O. With semicore potentials, which we tried afterwards, its median miss was 18%. We found none at In or H, or in a film. Sites with no such form, which can be most of them, give no value. Two sites that lead to one form count once, and a quantity is over those that have it in all its methods. The methods share their atoms, so they can agree on a difference that is only the sample's scatter."], "members": [{"member": "In:Ga:Zn = 1:0:1, cooled at 10 K/ps", "note": "Over 14 values, with a standard error of about 23. In 7, the form leaves a lasting rearrangement of the film. In 1, the form lies over another that a wider search found at its site.", "r²SCAN": 205.0, "LAK": 204.0, "HSE06": 217.0}, {"member": "In:Ga:Zn = 2:1:2, cooled at 10 K/ps", "note": "Over 12 values, with a standard error of about 23. In 4, the form leaves a lasting rearrangement of the film. In 3, the form lies over another that a wider search found at its site.", "LAK": 224.0}, {"member": "In:Ga:Zn = 1:1:1, cooled at 10 K/ps", "note": "Over 13 values, with a standard error of about 21. In 4, the form leaves a lasting rearrangement of the film. In 1, the form lies over another that a wider search found at its site.", "r²SCAN": 226.0, "LAK": 224.0, "HSE06": 239.0}, {"member": "In:Ga:Zn = 1:2:1, cooled at 10 K/ps", "note": "Over 10 values, with a standard error of about 24. In 3, the form leaves a lasting rearrangement of the film.", "LAK": 237.0, "HSE06": 253.0}]}, {"quantity": "the mean over a film of the size of ¹¹⁵In's C_Q at the nearest metal to an H on metal at charge −1, in MHz", "methods_and_checks": ["Plane-wave PAW DFT in VASP 6.6.1, with the potentials In_d, Ga_d_GW, Zn, O and H, at 450 eV, in a periodic amorphous cell of about 72 metal atoms, made self-consistent at the one k-point (¼, ¼, ¼). Each run begins with a rough one in PBEsol, which in a charged cell gives a BRMIX warning, as it starts from neutral atoms. Every run is a single point at a structure that r²SCAN relaxed in our DFT code, in a cell that a learned potential had quenched. A defect's structure is a minimum from a search about one site. It needn't be the lowest there, nor its charge the stable one. The cell has one defect for about 100 O, and a uniform background cancels any charge. Its O are matched to the perfect film's by the least movement, which also names any vacant site, and a distance from the defect is from the nearest of that site and its H. r²SCAN and LAK are meta-GGAs, and HSE06 is a screened hybrid. A quadrupole coupling, as NMR sees it, is C_Q = eQV_zz/h, where V_zz is the largest principal value in size of the electric field gradient at the nucleus, with the atoms at rest and no spin. η is that tensor's asymmetry, from 0 to 1, and near 1 the sign of C_Q means little. Q is 2.85783 for ²H, −25.58 for ¹⁷O, 772 for ¹¹⁵In, 107 for ⁷¹Ga and 122 for ⁶⁷Zn, in mb (Pyykkö, Mol. Phys. 116, 1328, 2018), the last good to 8%. The cores are frozen, so their polarisation is left out. The atoms described are any H, any hydroxyl's O, the nearest metal to any H on metal and, where electrons are trapped, the nearby metal or pair of metals whose spheres gain most s electrons in r²SCAN. Beside an H, those must also match the metals that hold the electrons in our DFT code. If that leaves no O or no metal, the most changed one is added, which is that within 4 Å whose 1s level the defect moves most, up or down. In, Ga and Zn count as bonded to O within 2.65, 2.35 and 2.5 Å, and to H within 2.45, 2.2 and 2.25, and H to O within 1.3. Against PySCF's r²SCAN with all electrons in 11 small molecules, the gradients at In, Ga and Zn were on average 10 to 12% too small with the usual potentials, and 2 to 4% with semicore ones, which free the next s and p shells. With either they were about 4% too small at O, and 3% too large at H. In four cells of amorphous InGaZnO₄, semicore potentials raised In's by 10%, Ga's by 9% and Zn's by 4%. No value here is corrected for that. In five defects' cells with the usual potentials, a cutoff of 600 eV or four k-points moved an element's in r²SCAN by under 1% on average. No larger cell was tried, and no second code has repeated a film. Against seven measured couplings of Zn, Ga and O in crystalline oxides and hydroxides, r²SCAN's median miss was 20%, which misses our bar of 15%, LAK's 20% and HSE06's 18%. r²SCAN's were 20 to 26% too small at three Ga, 43% at the one Zn, and up to 17% too large at three O. With semicore potentials, which we tried afterwards, its median miss was 18%. We found none at In or H, or in a film. Sites with no such form, which can be most of them, give no value. Two sites that lead to one form count once, and a quantity is over those that have it in all its methods. The methods share their atoms, so they can agree on a difference that is only the sample's scatter."], "members": [{"member": "In:Ga:Zn = 1:0:1, cooled at 10 K/ps", "note": "Over 11 values, with a standard error of about 26. In 11, the form is of a sort that usually isn't the lowest at this charge. In 2, the form leaves a lasting rearrangement of the film. In 1, the form lies over another that a wider search found at its site. In 1, the form relaxes to another structure in HSE06."}, {"member": "In:Ga:Zn = 2:1:2, cooled at 10 K/ps", "note": "Over 7 values, with a standard error of about 28. In 7, the form is of a sort that usually isn't the lowest at this charge. In 1, the form relaxes to another structure in HSE06. In 2, the form leaves a lasting rearrangement of the film."}, {"member": "In:Ga:Zn = 1:1:1, cooled at 10 K/ps", "note": "Over 17 values, with a standard error of about 22. In 1, the form lies over another that a wider search found at its site. In 17, the form is of a sort that usually isn't the lowest at this charge. In 8, the form leaves a lasting rearrangement of the film."}, {"member": "In:Ga:Zn = 1:2:1, cooled at 10 K/ps", "note": "Over 4 values, with a standard error of about 39. In 4, the form is of a sort that usually isn't the lowest at this charge. In 1, the form leaves a lasting rearrangement of the film.", "r²SCAN": 385.0, "LAK": 381.0, "HSE06": 404.0}, {"member": "In:Ga:Zn = 1:4:1, cooled at 10 K/ps", "note": "Over 6 values, with a standard error of about 28. In 6, the form is of a sort that usually isn't the lowest at this charge. In 3, the form leaves a lasting rearrangement of the film. In 1, the form lies over another that a wider search found at its site.", "r²SCAN": 182.0, "LAK": 181.0, "HSE06": 190.0}]}, {"quantity": "the mean over a film of the size of ¹⁷O's C_Q at a hydroxyl's O at charge +1, in MHz", "methods_and_checks": ["Plane-wave PAW DFT in VASP 6.6.1, with the potentials In_d, Ga_d_GW, Zn, O and H, at 450 eV, in a periodic amorphous cell of about 72 metal atoms, made self-consistent at the one k-point (¼, ¼, ¼). Each run begins with a rough one in PBEsol, which in a charged cell gives a BRMIX warning, as it starts from neutral atoms. Every run is a single point at a structure that r²SCAN relaxed in our DFT code, in a cell that a learned potential had quenched. A defect's structure is a minimum from a search about one site. It needn't be the lowest there, nor its charge the stable one. The cell has one defect for about 100 O, and a uniform background cancels any charge. Its O are matched to the perfect film's by the least movement, which also names any vacant site, and a distance from the defect is from the nearest of that site and its H. r²SCAN and LAK are meta-GGAs, and HSE06 is a screened hybrid. A quadrupole coupling, as NMR sees it, is C_Q = eQV_zz/h, where V_zz is the largest principal value in size of the electric field gradient at the nucleus, with the atoms at rest and no spin. η is that tensor's asymmetry, from 0 to 1, and near 1 the sign of C_Q means little. Q is 2.85783 for ²H, −25.58 for ¹⁷O, 772 for ¹¹⁵In, 107 for ⁷¹Ga and 122 for ⁶⁷Zn, in mb (Pyykkö, Mol. Phys. 116, 1328, 2018), the last good to 8%. The cores are frozen, so their polarisation is left out. The atoms described are any H, any hydroxyl's O, the nearest metal to any H on metal and, where electrons are trapped, the nearby metal or pair of metals whose spheres gain most s electrons in r²SCAN. Beside an H, those must also match the metals that hold the electrons in our DFT code. If that leaves no O or no metal, the most changed one is added, which is that within 4 Å whose 1s level the defect moves most, up or down. In, Ga and Zn count as bonded to O within 2.65, 2.35 and 2.5 Å, and to H within 2.45, 2.2 and 2.25, and H to O within 1.3. Against PySCF's r²SCAN with all electrons in 11 small molecules, the gradients at In, Ga and Zn were on average 10 to 12% too small with the usual potentials, and 2 to 4% with semicore ones, which free the next s and p shells. With either they were about 4% too small at O, and 3% too large at H. In four cells of amorphous InGaZnO₄, semicore potentials raised In's by 10%, Ga's by 9% and Zn's by 4%. No value here is corrected for that. In five defects' cells with the usual potentials, a cutoff of 600 eV or four k-points moved an element's in r²SCAN by under 1% on average. No larger cell was tried, and no second code has repeated a film. Against seven measured couplings of Zn, Ga and O in crystalline oxides and hydroxides, r²SCAN's median miss was 20%, which misses our bar of 15%, LAK's 20% and HSE06's 18%. r²SCAN's were 20 to 26% too small at three Ga, 43% at the one Zn, and up to 17% too large at three O. With semicore potentials, which we tried afterwards, its median miss was 18%. We found none at In or H, or in a film. Sites with no such form, which can be most of them, give no value. Two sites that lead to one form count once, and a quantity is over those that have it in all its methods. The methods share their atoms, so they can agree on a difference that is only the sample's scatter."], "members": [{"member": "In:Ga:Zn = 1:0:1, cooled at 10 K/ps", "note": "Over 28 values, with a standard error of about 0.22. In 11, the form leaves a lasting rearrangement of the film. In 1, the form relaxes to another structure in HSE06. In 1, the form lies over another that a wider search found at its site.", "r²SCAN": 4.72, "LAK": 4.93, "HSE06": 4.77}, {"member": "In:Ga:Zn = 2:1:2, cooled at 10 K/ps", "note": "Over 28 values, with a standard error of about 0.20. In 8, the form leaves a lasting rearrangement of the film. In 5, the form lies over another that a wider search found at its site. In 1, the form relaxes to another structure in HSE06.", "r²SCAN": 5.15, "LAK": 5.36, "HSE06": 5.2}, {"member": "In:Ga:Zn = 1:1:1, cooled at 10 K/ps", "note": "Over 66 values, with a standard error of about 0.11. In 13, the form lies over another that a wider search found at its site. In 21, the form leaves a lasting rearrangement of the film. In 1, the form relaxes to another structure in HSE06.", "r²SCAN": 5.61, "LAK": 5.79, "HSE06": 5.66}, {"member": "In:Ga:Zn = 1:2:1, cooled at 10 K/ps", "note": "Over 32 values, with a standard error of about 0.16. In 2, the form lies over another that a wider search found at its site. In 7, the form leaves a lasting rearrangement of the film.", "r²SCAN": 6.08, "LAK": 6.15, "HSE06": 6.16}, {"member": "In:Ga:Zn = 1:4:1, cooled at 10 K/ps", "note": "Over 32 values, with a standard error of about 0.20. In 5, the form leaves a lasting rearrangement of the film. In 2, the form lies over another that a wider search found at its site.", "r²SCAN": 5.97, "LAK": 6.03, "HSE06": 6.05}], "agreement": {"margin": 0.31, "all methods": {"on_each_member's_sign": {"agree": 5, "disagree": 0}, "on_each_pair's_order": {"agree": 8, "disagree": 0, "too_close_to_tell": 2}}, "LAK against r²SCAN": {"on_each_member's_sign": {"agree": 5, "disagree": 0}, "on_each_pair's_order": {"agree": 8, "disagree": 0, "too_close_to_tell": 2}, "mean_difference": 0.146, "mean_absolute_difference_as_percent_of_the_mean_size": 2.7, "mean_absolute_difference_in_changes_between_members_as_percent_of_their_mean_size": 12.4}, "HSE06 against r²SCAN": {"on_each_member's_sign": {"agree": 5, "disagree": 0}, "on_each_pair's_order": {"agree": 9, "disagree": 0, "too_close_to_tell": 1}, "mean_difference": 0.062, "mean_absolute_difference_as_percent_of_the_mean_size": 1.1, "mean_absolute_difference_in_changes_between_members_as_percent_of_their_mean_size": 2.5}}}, {"quantity": "the mean over a film of the size of ¹⁷O's C_Q at a hydroxyl's O at charge −1 (with two electrons trapped on metals), in MHz", "methods_and_checks": ["Plane-wave PAW DFT in VASP 6.6.1, with the potentials In_d, Ga_d_GW, Zn, O and H, at 450 eV, in a periodic amorphous cell of about 72 metal atoms, made self-consistent at the one k-point (¼, ¼, ¼). Each run begins with a rough one in PBEsol, which in a charged cell gives a BRMIX warning, as it starts from neutral atoms. Every run is a single point at a structure that r²SCAN relaxed in our DFT code, in a cell that a learned potential had quenched. A defect's structure is a minimum from a search about one site. It needn't be the lowest there, nor its charge the stable one. The cell has one defect for about 100 O, and a uniform background cancels any charge. Its O are matched to the perfect film's by the least movement, which also names any vacant site, and a distance from the defect is from the nearest of that site and its H. r²SCAN and LAK are meta-GGAs, and HSE06 is a screened hybrid. A quadrupole coupling, as NMR sees it, is C_Q = eQV_zz/h, where V_zz is the largest principal value in size of the electric field gradient at the nucleus, with the atoms at rest and no spin. η is that tensor's asymmetry, from 0 to 1, and near 1 the sign of C_Q means little. Q is 2.85783 for ²H, −25.58 for ¹⁷O, 772 for ¹¹⁵In, 107 for ⁷¹Ga and 122 for ⁶⁷Zn, in mb (Pyykkö, Mol. Phys. 116, 1328, 2018), the last good to 8%. The cores are frozen, so their polarisation is left out. The atoms described are any H, any hydroxyl's O, the nearest metal to any H on metal and, where electrons are trapped, the nearby metal or pair of metals whose spheres gain most s electrons in r²SCAN. Beside an H, those must also match the metals that hold the electrons in our DFT code. If that leaves no O or no metal, the most changed one is added, which is that within 4 Å whose 1s level the defect moves most, up or down. In, Ga and Zn count as bonded to O within 2.65, 2.35 and 2.5 Å, and to H within 2.45, 2.2 and 2.25, and H to O within 1.3. Against PySCF's r²SCAN with all electrons in 11 small molecules, the gradients at In, Ga and Zn were on average 10 to 12% too small with the usual potentials, and 2 to 4% with semicore ones, which free the next s and p shells. With either they were about 4% too small at O, and 3% too large at H. In four cells of amorphous InGaZnO₄, semicore potentials raised In's by 10%, Ga's by 9% and Zn's by 4%. No value here is corrected for that. In five defects' cells with the usual potentials, a cutoff of 600 eV or four k-points moved an element's in r²SCAN by under 1% on average. No larger cell was tried, and no second code has repeated a film. Against seven measured couplings of Zn, Ga and O in crystalline oxides and hydroxides, r²SCAN's median miss was 20%, which misses our bar of 15%, LAK's 20% and HSE06's 18%. r²SCAN's were 20 to 26% too small at three Ga, 43% at the one Zn, and up to 17% too large at three O. With semicore potentials, which we tried afterwards, its median miss was 18%. We found none at In or H, or in a film. Sites with no such form, which can be most of them, give no value. Two sites that lead to one form count once, and a quantity is over those that have it in all its methods. The methods share their atoms, so they can agree on a difference that is only the sample's scatter."], "members": [{"member": "In:Ga:Zn = 1:0:1, cooled at 10 K/ps", "note": "Over 30 values, with a standard error of about 0.21. In 16, the form leaves a lasting rearrangement of the film. In 30, the form is of a sort that in HSE06 is almost never as stable as charge +1, except in Ga-rich films with no In. In 24, the form is shallow in r²SCAN, and may ionise in a larger cell. In 6, the form lies over another that a wider search found at its site. In 1, the form relaxes to another structure in HSE06.", "r²SCAN": 5.25, "LAK": 5.46, "HSE06": 5.31}, {"member": "In:Ga:Zn = 2:1:2, cooled at 10 K/ps", "note": "Over 30 values, with a standard error of about 0.20. In 19, the form is shallow in r²SCAN, and may ionise in a larger cell. In 19, the form leaves a lasting rearrangement of the film. In 30, the form is of a sort that in HSE06 is almost never as stable as charge +1, except in Ga-rich films with no In. In 6, the form lies over another that a wider search found at its site. In 2, the form relaxes to another structure in HSE06.", "r²SCAN": 5.35, "LAK": 5.58, "HSE06": 5.39}, {"member": "In:Ga:Zn = 1:1:1, cooled at 10 K/ps", "note": "Over 64 values, with a standard error of about 0.11. In 30, the form is shallow in r²SCAN, and may ionise in a larger cell. In 41, the form leaves a lasting rearrangement of the film. In 15, the form lies over another that a wider search found at its site. In 64, the form is of a sort that in HSE06 is almost never as stable as charge +1, except in Ga-rich films with no In. In 4, the form relaxes to another structure in HSE06.", "r²SCAN": 5.7, "LAK": 5.85, "HSE06": 5.78}, {"member": "In:Ga:Zn = 1:2:1, cooled at 10 K/ps", "note": "Over 33 values, with a standard error of about 0.19. In 33, the form is of a sort that in HSE06 is almost never as stable as charge +1, except in Ga-rich films with no In. In 22, the form leaves a lasting rearrangement of the film. In 4, the form lies over another that a wider search found at its site. In 12, the form is shallow in r²SCAN, and may ionise in a larger cell.", "r²SCAN": 5.86, "LAK": 5.99, "HSE06": 5.93}, {"member": "In:Ga:Zn = 1:4:1, cooled at 10 K/ps", "note": "Over 34 values, with a standard error of about 0.21. In 18, the form leaves a lasting rearrangement of the film. In 34, the form is of a sort that in HSE06 is almost never as stable as charge +1, except in Ga-rich films with no In. In 6, the form is shallow in r²SCAN, and may ionise in a larger cell. In 5, the form lies over another that a wider search found at its site. In 1, the form relaxes to another structure in HSE06.", "r²SCAN": 5.75, "LAK": 5.89, "HSE06": 5.81}], "agreement": {"margin": 0.3, "all methods": {"on_each_member's_sign": {"agree": 5, "disagree": 0}, "on_each_pair's_order": {"agree": 5, "disagree": 0, "too_close_to_tell": 5}}, "LAK against r²SCAN": {"on_each_member's_sign": {"agree": 5, "disagree": 0}, "on_each_pair's_order": {"agree": 5, "disagree": 0, "too_close_to_tell": 5}, "mean_difference": 0.172, "mean_absolute_difference_as_percent_of_the_mean_size": 3.1, "mean_absolute_difference_in_changes_between_members_as_percent_of_their_mean_size": 16.7}, "HSE06 against r²SCAN": {"on_each_member's_sign": {"agree": 5, "disagree": 0}, "on_each_pair's_order": {"agree": 6, "disagree": 0, "too_close_to_tell": 4}, "mean_difference": 0.062, "mean_absolute_difference_as_percent_of_the_mean_size": 1.1, "mean_absolute_difference_in_changes_between_members_as_percent_of_their_mean_size": 5.6}}}, {"quantity": "the mean over a film of the size of ¹⁷O's C_Q at the most changed O within 4 Å at charge −1, in MHz", "methods_and_checks": ["Plane-wave PAW DFT in VASP 6.6.1, with the potentials In_d, Ga_d_GW, Zn, O and H, at 450 eV, in a periodic amorphous cell of about 72 metal atoms, made self-consistent at the one k-point (¼, ¼, ¼). Each run begins with a rough one in PBEsol, which in a charged cell gives a BRMIX warning, as it starts from neutral atoms. Every run is a single point at a structure that r²SCAN relaxed in our DFT code, in a cell that a learned potential had quenched. A defect's structure is a minimum from a search about one site. It needn't be the lowest there, nor its charge the stable one. The cell has one defect for about 100 O, and a uniform background cancels any charge. Its O are matched to the perfect film's by the least movement, which also names any vacant site, and a distance from the defect is from the nearest of that site and its H. r²SCAN and LAK are meta-GGAs, and HSE06 is a screened hybrid. A quadrupole coupling, as NMR sees it, is C_Q = eQV_zz/h, where V_zz is the largest principal value in size of the electric field gradient at the nucleus, with the atoms at rest and no spin. η is that tensor's asymmetry, from 0 to 1, and near 1 the sign of C_Q means little. Q is 2.85783 for ²H, −25.58 for ¹⁷O, 772 for ¹¹⁵In, 107 for ⁷¹Ga and 122 for ⁶⁷Zn, in mb (Pyykkö, Mol. Phys. 116, 1328, 2018), the last good to 8%. The cores are frozen, so their polarisation is left out. The atoms described are any H, any hydroxyl's O, the nearest metal to any H on metal and, where electrons are trapped, the nearby metal or pair of metals whose spheres gain most s electrons in r²SCAN. Beside an H, those must also match the metals that hold the electrons in our DFT code. If that leaves no O or no metal, the most changed one is added, which is that within 4 Å whose 1s level the defect moves most, up or down. In, Ga and Zn count as bonded to O within 2.65, 2.35 and 2.5 Å, and to H within 2.45, 2.2 and 2.25, and H to O within 1.3. Against PySCF's r²SCAN with all electrons in 11 small molecules, the gradients at In, Ga and Zn were on average 10 to 12% too small with the usual potentials, and 2 to 4% with semicore ones, which free the next s and p shells. With either they were about 4% too small at O, and 3% too large at H. In four cells of amorphous InGaZnO₄, semicore potentials raised In's by 10%, Ga's by 9% and Zn's by 4%. No value here is corrected for that. In five defects' cells with the usual potentials, a cutoff of 600 eV or four k-points moved an element's in r²SCAN by under 1% on average. No larger cell was tried, and no second code has repeated a film. Against seven measured couplings of Zn, Ga and O in crystalline oxides and hydroxides, r²SCAN's median miss was 20%, which misses our bar of 15%, LAK's 20% and HSE06's 18%. r²SCAN's were 20 to 26% too small at three Ga, 43% at the one Zn, and up to 17% too large at three O. With semicore potentials, which we tried afterwards, its median miss was 18%. We found none at In or H, or in a film. Sites with no such form, which can be most of them, give no value. Two sites that lead to one form count once, and a quantity is over those that have it in all its methods. The methods share their atoms, so they can agree on a difference that is only the sample's scatter."], "members": [{"member": "In:Ga:Zn = 1:0:1, cooled at 10 K/ps", "note": "Over 29 values, with a standard error of about 0.23. In 29, the form is of a sort that usually isn't the lowest at this charge. In 11, the form leaves a lasting rearrangement of the film. In 1, the form is shallow in r²SCAN, and may ionise in a larger cell. In 1, the form lies over another that a wider search found at its site. In 1, the form relaxes to another structure in HSE06.", "r²SCAN": 3.57, "LAK": 3.34, "HSE06": 3.75}, {"member": "In:Ga:Zn = 2:1:2, cooled at 10 K/ps", "note": "Over 28 values, with a standard error of about 0.20. In 28, the form is of a sort that usually isn't the lowest at this charge. In 8, the form leaves a lasting rearrangement of the film. In 1, the form relaxes to another structure in HSE06.", "r²SCAN": 3.88, "LAK": 3.65, "HSE06": 4.03}, {"member": "In:Ga:Zn = 1:1:1, cooled at 10 K/ps", "note": "Over 66 values, with a standard error of about 0.16. In 5, the form lies over another that a wider search found at its site. In 66, the form is of a sort that usually isn't the lowest at this charge. In 22, the form leaves a lasting rearrangement of the film. In 3, the form relaxes to another structure in HSE06.", "r²SCAN": 3.62, "LAK": 3.4, "HSE06": 3.77}, {"member": "In:Ga:Zn = 1:2:1, cooled at 10 K/ps", "note": "Over 31 values, with a standard error of about 0.20. In 17, the form leaves a lasting rearrangement of the film. In 31, the form is of a sort that usually isn't the lowest at this charge."}, {"member": "In:Ga:Zn = 1:4:1, cooled at 10 K/ps", "note": "Over 32 values, with a standard error of about 0.21. In 32, the form is of a sort that usually isn't the lowest at this charge. In 11, the form leaves a lasting rearrangement of the film. In 1, the form lies over another that a wider search found at its site.", "r²SCAN": 4.48, "LAK": 4.21, "HSE06": 4.64}]}, {"quantity": "the mean over a film of the size of ⁶⁷Zn's C_Q at a metal with a share of the trapped electrons at charge −1 (with two electrons trapped on metals), in MHz", "methods_and_checks": ["Plane-wave PAW DFT in VASP 6.6.1, with the potentials In_d, Ga_d_GW, Zn, O and H, at 450 eV, in a periodic amorphous cell of about 72 metal atoms, made self-consistent at the one k-point (¼, ¼, ¼). Each run begins with a rough one in PBEsol, which in a charged cell gives a BRMIX warning, as it starts from neutral atoms. Every run is a single point at a structure that r²SCAN relaxed in our DFT code, in a cell that a learned potential had quenched. A defect's structure is a minimum from a search about one site. It needn't be the lowest there, nor its charge the stable one. The cell has one defect for about 100 O, and a uniform background cancels any charge. Its O are matched to the perfect film's by the least movement, which also names any vacant site, and a distance from the defect is from the nearest of that site and its H. r²SCAN and LAK are meta-GGAs, and HSE06 is a screened hybrid. A quadrupole coupling, as NMR sees it, is C_Q = eQV_zz/h, where V_zz is the largest principal value in size of the electric field gradient at the nucleus, with the atoms at rest and no spin. η is that tensor's asymmetry, from 0 to 1, and near 1 the sign of C_Q means little. Q is 2.85783 for ²H, −25.58 for ¹⁷O, 772 for ¹¹⁵In, 107 for ⁷¹Ga and 122 for ⁶⁷Zn, in mb (Pyykkö, Mol. Phys. 116, 1328, 2018), the last good to 8%. The cores are frozen, so their polarisation is left out. The atoms described are any H, any hydroxyl's O, the nearest metal to any H on metal and, where electrons are trapped, the nearby metal or pair of metals whose spheres gain most s electrons in r²SCAN. Beside an H, those must also match the metals that hold the electrons in our DFT code. If that leaves no O or no metal, the most changed one is added, which is that within 4 Å whose 1s level the defect moves most, up or down. In, Ga and Zn count as bonded to O within 2.65, 2.35 and 2.5 Å, and to H within 2.45, 2.2 and 2.25, and H to O within 1.3. Against PySCF's r²SCAN with all electrons in 11 small molecules, the gradients at In, Ga and Zn were on average 10 to 12% too small with the usual potentials, and 2 to 4% with semicore ones, which free the next s and p shells. With either they were about 4% too small at O, and 3% too large at H. In four cells of amorphous InGaZnO₄, semicore potentials raised In's by 10%, Ga's by 9% and Zn's by 4%. No value here is corrected for that. In five defects' cells with the usual potentials, a cutoff of 600 eV or four k-points moved an element's in r²SCAN by under 1% on average. No larger cell was tried, and no second code has repeated a film. Against seven measured couplings of Zn, Ga and O in crystalline oxides and hydroxides, r²SCAN's median miss was 20%, which misses our bar of 15%, LAK's 20% and HSE06's 18%. r²SCAN's were 20 to 26% too small at three Ga, 43% at the one Zn, and up to 17% too large at three O. With semicore potentials, which we tried afterwards, its median miss was 18%. We found none at In or H, or in a film. Sites with no such form, which can be most of them, give no value. Two sites that lead to one form count once, and a quantity is over those that have it in all its methods. The methods share their atoms, so they can agree on a difference that is only the sample's scatter."], "members": [{"member": "In:Ga:Zn = 1:0:1, cooled at 10 K/ps", "note": "Over 13 values, with a standard error of about 1.7. In 8, the form leaves a lasting rearrangement of the film. In 13, the form is of a sort that in HSE06 is almost never as stable as charge +1, except in Ga-rich films with no In. In 10, the form is shallow in r²SCAN, and may ionise in a larger cell. In 3, the form lies over another that a wider search found at its site.", "r²SCAN": 16.5, "LAK": 17.0, "HSE06": 17.2}, {"member": "In:Ga:Zn = 2:1:2, cooled at 10 K/ps", "note": "Over 13 values, with a standard error of about 1.7. In 8, the form is shallow in r²SCAN, and may ionise in a larger cell. In 13, the form is of a sort that in HSE06 is almost never as stable as charge +1, except in Ga-rich films with no In. In 9, the form leaves a lasting rearrangement of the film. In 2, the form lies over another that a wider search found at its site.", "r²SCAN": 20.9, "LAK": 21.5, "HSE06": 21.7}, {"member": "In:Ga:Zn = 1:1:1, cooled at 10 K/ps", "note": "Over 24 values, with a standard error of about 1.7. In 5, the form lies over another that a wider search found at its site. In 24, the form is of a sort that in HSE06 is almost never as stable as charge +1, except in Ga-rich films with no In. In 10, the form is shallow in r²SCAN, and may ionise in a larger cell. In 13, the form leaves a lasting rearrangement of the film. In 1, the form relaxes to another structure in HSE06.", "r²SCAN": 22.6, "LAK": 23.4, "HSE06": 23.7}, {"member": "In:Ga:Zn = 1:2:1, cooled at 10 K/ps", "note": "Over 10 values, with a standard error of about 2.4. In 10, the form is of a sort that in HSE06 is almost never as stable as charge +1, except in Ga-rich films with no In. In 4, the form leaves a lasting rearrangement of the film. In 3, the form is shallow in r²SCAN, and may ionise in a larger cell.", "r²SCAN": 23.2, "LAK": 23.8, "HSE06": 24.0}, {"member": "In:Ga:Zn = 1:4:1, cooled at 10 K/ps", "note": "Over 6 values, with a standard error of about 2.9. In 2, the form is shallow in r²SCAN, and may ionise in a larger cell. In 2, the form lies over another that a wider search found at its site. In 6, the form is of a sort that in HSE06 is almost never as stable as charge +1, except in Ga-rich films with no In. In 3, the form leaves a lasting rearrangement of the film.", "r²SCAN": 17.8, "LAK": 18.7, "HSE06": 19.0}], "agreement": {"margin": 4.1, "all methods": {"on_each_member's_sign": {"agree": 5, "disagree": 0}, "on_each_pair's_order": {"agree": 5, "disagree": 0, "too_close_to_tell": 5}}, "LAK against r²SCAN": {"on_each_member's_sign": {"agree": 5, "disagree": 0}, "on_each_pair's_order": {"agree": 5, "disagree": 0, "too_close_to_tell": 5}, "mean_difference": 0.68, "mean_absolute_difference_as_percent_of_the_mean_size": 3.4, "mean_absolute_difference_in_changes_between_members_as_percent_of_their_mean_size": null}, "HSE06 against r²SCAN": {"on_each_member's_sign": {"agree": 5, "disagree": 0}, "on_each_pair's_order": {"agree": 5, "disagree": 0, "too_close_to_tell": 5}, "mean_difference": 0.92, "mean_absolute_difference_as_percent_of_the_mean_size": 4.6, "mean_absolute_difference_in_changes_between_members_as_percent_of_their_mean_size": null}}}, {"quantity": "the mean over a film of the size of ⁶⁷Zn's C_Q at the most changed metal within 4 Å at charge +1, in MHz", "methods_and_checks": ["Plane-wave PAW DFT in VASP 6.6.1, with the potentials In_d, Ga_d_GW, Zn, O and H, at 450 eV, in a periodic amorphous cell of about 72 metal atoms, made self-consistent at the one k-point (¼, ¼, ¼). Each run begins with a rough one in PBEsol, which in a charged cell gives a BRMIX warning, as it starts from neutral atoms. Every run is a single point at a structure that r²SCAN relaxed in our DFT code, in a cell that a learned potential had quenched. A defect's structure is a minimum from a search about one site. It needn't be the lowest there, nor its charge the stable one. The cell has one defect for about 100 O, and a uniform background cancels any charge. Its O are matched to the perfect film's by the least movement, which also names any vacant site, and a distance from the defect is from the nearest of that site and its H. r²SCAN and LAK are meta-GGAs, and HSE06 is a screened hybrid. A quadrupole coupling, as NMR sees it, is C_Q = eQV_zz/h, where V_zz is the largest principal value in size of the electric field gradient at the nucleus, with the atoms at rest and no spin. η is that tensor's asymmetry, from 0 to 1, and near 1 the sign of C_Q means little. Q is 2.85783 for ²H, −25.58 for ¹⁷O, 772 for ¹¹⁵In, 107 for ⁷¹Ga and 122 for ⁶⁷Zn, in mb (Pyykkö, Mol. Phys. 116, 1328, 2018), the last good to 8%. The cores are frozen, so their polarisation is left out. The atoms described are any H, any hydroxyl's O, the nearest metal to any H on metal and, where electrons are trapped, the nearby metal or pair of metals whose spheres gain most s electrons in r²SCAN. Beside an H, those must also match the metals that hold the electrons in our DFT code. If that leaves no O or no metal, the most changed one is added, which is that within 4 Å whose 1s level the defect moves most, up or down. In, Ga and Zn count as bonded to O within 2.65, 2.35 and 2.5 Å, and to H within 2.45, 2.2 and 2.25, and H to O within 1.3. Against PySCF's r²SCAN with all electrons in 11 small molecules, the gradients at In, Ga and Zn were on average 10 to 12% too small with the usual potentials, and 2 to 4% with semicore ones, which free the next s and p shells. With either they were about 4% too small at O, and 3% too large at H. In four cells of amorphous InGaZnO₄, semicore potentials raised In's by 10%, Ga's by 9% and Zn's by 4%. No value here is corrected for that. In five defects' cells with the usual potentials, a cutoff of 600 eV or four k-points moved an element's in r²SCAN by under 1% on average. No larger cell was tried, and no second code has repeated a film. Against seven measured couplings of Zn, Ga and O in crystalline oxides and hydroxides, r²SCAN's median miss was 20%, which misses our bar of 15%, LAK's 20% and HSE06's 18%. r²SCAN's were 20 to 26% too small at three Ga, 43% at the one Zn, and up to 17% too large at three O. With semicore potentials, which we tried afterwards, its median miss was 18%. We found none at In or H, or in a film. Sites with no such form, which can be most of them, give no value. Two sites that lead to one form count once, and a quantity is over those that have it in all its methods. The methods share their atoms, so they can agree on a difference that is only the sample's scatter."], "members": [{"member": "In:Ga:Zn = 1:0:1, cooled at 10 K/ps", "note": "Over 14 values, with a standard error of about 3.4. In 4, the form leaves a lasting rearrangement of the film. In 1, the form relaxes to another structure in HSE06.", "r²SCAN": 27.6, "LAK": 28.2, "HSE06": 28.2}, {"member": "In:Ga:Zn = 2:1:2, cooled at 10 K/ps", "note": "Over 14 values, with a standard error of about 1.5. In 2, the form lies over another that a wider search found at its site. In 1, the form relaxes to another structure in HSE06. In 3, the form leaves a lasting rearrangement of the film.", "r²SCAN": 21.8, "LAK": 22.2, "HSE06": 22.4}, {"member": "In:Ga:Zn = 1:1:1, cooled at 10 K/ps", "note": "Over 27 values, with a standard error of about 1.9. In 8, the form lies over another that a wider search found at its site. In 9, the form leaves a lasting rearrangement of the film. In 1, the form relaxes to another structure in HSE06.", "r²SCAN": 24.0, "HSE06": 24.6}, {"member": "In:Ga:Zn = 1:2:1, cooled at 10 K/ps", "note": "Over 13 values, with a standard error of about 2.8. In 2, the form lies over another that a wider search found at its site. In 3, the form leaves a lasting rearrangement of the film.", "r²SCAN": 26.7, "LAK": 27.1, "HSE06": 27.6}, {"member": "In:Ga:Zn = 1:4:1, cooled at 10 K/ps", "note": "Over 5 values, with a standard error of about 6.4. In 2, the form leaves a lasting rearrangement of the film.", "r²SCAN": 24.7, "LAK": 25.1, "HSE06": 25.2}]}, {"quantity": "the mean over a film of the size of ⁶⁷Zn's C_Q at the nearest metal to an H on metal at charge −1, in MHz", "methods_and_checks": ["Plane-wave PAW DFT in VASP 6.6.1, with the potentials In_d, Ga_d_GW, Zn, O and H, at 450 eV, in a periodic amorphous cell of about 72 metal atoms, made self-consistent at the one k-point (¼, ¼, ¼). Each run begins with a rough one in PBEsol, which in a charged cell gives a BRMIX warning, as it starts from neutral atoms. Every run is a single point at a structure that r²SCAN relaxed in our DFT code, in a cell that a learned potential had quenched. A defect's structure is a minimum from a search about one site. It needn't be the lowest there, nor its charge the stable one. The cell has one defect for about 100 O, and a uniform background cancels any charge. Its O are matched to the perfect film's by the least movement, which also names any vacant site, and a distance from the defect is from the nearest of that site and its H. r²SCAN and LAK are meta-GGAs, and HSE06 is a screened hybrid. A quadrupole coupling, as NMR sees it, is C_Q = eQV_zz/h, where V_zz is the largest principal value in size of the electric field gradient at the nucleus, with the atoms at rest and no spin. η is that tensor's asymmetry, from 0 to 1, and near 1 the sign of C_Q means little. Q is 2.85783 for ²H, −25.58 for ¹⁷O, 772 for ¹¹⁵In, 107 for ⁷¹Ga and 122 for ⁶⁷Zn, in mb (Pyykkö, Mol. Phys. 116, 1328, 2018), the last good to 8%. The cores are frozen, so their polarisation is left out. The atoms described are any H, any hydroxyl's O, the nearest metal to any H on metal and, where electrons are trapped, the nearby metal or pair of metals whose spheres gain most s electrons in r²SCAN. Beside an H, those must also match the metals that hold the electrons in our DFT code. If that leaves no O or no metal, the most changed one is added, which is that within 4 Å whose 1s level the defect moves most, up or down. In, Ga and Zn count as bonded to O within 2.65, 2.35 and 2.5 Å, and to H within 2.45, 2.2 and 2.25, and H to O within 1.3. Against PySCF's r²SCAN with all electrons in 11 small molecules, the gradients at In, Ga and Zn were on average 10 to 12% too small with the usual potentials, and 2 to 4% with semicore ones, which free the next s and p shells. With either they were about 4% too small at O, and 3% too large at H. In four cells of amorphous InGaZnO₄, semicore potentials raised In's by 10%, Ga's by 9% and Zn's by 4%. No value here is corrected for that. In five defects' cells with the usual potentials, a cutoff of 600 eV or four k-points moved an element's in r²SCAN by under 1% on average. No larger cell was tried, and no second code has repeated a film. Against seven measured couplings of Zn, Ga and O in crystalline oxides and hydroxides, r²SCAN's median miss was 20%, which misses our bar of 15%, LAK's 20% and HSE06's 18%. r²SCAN's were 20 to 26% too small at three Ga, 43% at the one Zn, and up to 17% too large at three O. With semicore potentials, which we tried afterwards, its median miss was 18%. We found none at In or H, or in a film. Sites with no such form, which can be most of them, give no value. Two sites that lead to one form count once, and a quantity is over those that have it in all its methods. The methods share their atoms, so they can agree on a difference that is only the sample's scatter."], "members": [{"member": "In:Ga:Zn = 1:0:1, cooled at 10 K/ps", "note": "Over 18 values, with a standard error of about 1.5. In 18, the form is of a sort that usually isn't the lowest at this charge. In 9, the form leaves a lasting rearrangement of the film. In 1, the form is shallow in r²SCAN, and may ionise in a larger cell."}, {"member": "In:Ga:Zn = 2:1:2, cooled at 10 K/ps", "note": "Over 16 values, with a standard error of about 2.1. In 16, the form is of a sort that usually isn't the lowest at this charge. In 4, the form leaves a lasting rearrangement of the film."}, {"member": "In:Ga:Zn = 1:1:1, cooled at 10 K/ps", "note": "Over 31 values, with a standard error of about 1.2. In 31, the form is of a sort that usually isn't the lowest at this charge. In 9, the form leaves a lasting rearrangement of the film. In 2, the form lies over another that a wider search found at its site.", "r²SCAN": 20.0, "LAK": 20.4, "HSE06": 20.6}, {"member": "In:Ga:Zn = 1:2:1, cooled at 10 K/ps", "note": "Over 12 values, with a standard error of about 2.2. In 12, the form is of a sort that usually isn't the lowest at this charge. In 7, the form leaves a lasting rearrangement of the film."}, {"member": "In:Ga:Zn = 1:4:1, cooled at 10 K/ps", "note": "Over 5 values, with a standard error of about 2.6. In 5, the form is of a sort that usually isn't the lowest at this charge. In 1, the form leaves a lasting rearrangement of the film."}]}, {"quantity": "the mean over a film of the size of ⁷¹Ga's C_Q at a metal with a share of the trapped electrons at charge −1 (with two electrons trapped on metals), in MHz", "methods_and_checks": ["Plane-wave PAW DFT in VASP 6.6.1, with the potentials In_d, Ga_d_GW, Zn, O and H, at 450 eV, in a periodic amorphous cell of about 72 metal atoms, made self-consistent at the one k-point (¼, ¼, ¼). Each run begins with a rough one in PBEsol, which in a charged cell gives a BRMIX warning, as it starts from neutral atoms. Every run is a single point at a structure that r²SCAN relaxed in our DFT code, in a cell that a learned potential had quenched. A defect's structure is a minimum from a search about one site. It needn't be the lowest there, nor its charge the stable one. The cell has one defect for about 100 O, and a uniform background cancels any charge. Its O are matched to the perfect film's by the least movement, which also names any vacant site, and a distance from the defect is from the nearest of that site and its H. r²SCAN and LAK are meta-GGAs, and HSE06 is a screened hybrid. A quadrupole coupling, as NMR sees it, is C_Q = eQV_zz/h, where V_zz is the largest principal value in size of the electric field gradient at the nucleus, with the atoms at rest and no spin. η is that tensor's asymmetry, from 0 to 1, and near 1 the sign of C_Q means little. Q is 2.85783 for ²H, −25.58 for ¹⁷O, 772 for ¹¹⁵In, 107 for ⁷¹Ga and 122 for ⁶⁷Zn, in mb (Pyykkö, Mol. Phys. 116, 1328, 2018), the last good to 8%. The cores are frozen, so their polarisation is left out. The atoms described are any H, any hydroxyl's O, the nearest metal to any H on metal and, where electrons are trapped, the nearby metal or pair of metals whose spheres gain most s electrons in r²SCAN. Beside an H, those must also match the metals that hold the electrons in our DFT code. If that leaves no O or no metal, the most changed one is added, which is that within 4 Å whose 1s level the defect moves most, up or down. In, Ga and Zn count as bonded to O within 2.65, 2.35 and 2.5 Å, and to H within 2.45, 2.2 and 2.25, and H to O within 1.3. Against PySCF's r²SCAN with all electrons in 11 small molecules, the gradients at In, Ga and Zn were on average 10 to 12% too small with the usual potentials, and 2 to 4% with semicore ones, which free the next s and p shells. With either they were about 4% too small at O, and 3% too large at H. In four cells of amorphous InGaZnO₄, semicore potentials raised In's by 10%, Ga's by 9% and Zn's by 4%. No value here is corrected for that. In five defects' cells with the usual potentials, a cutoff of 600 eV or four k-points moved an element's in r²SCAN by under 1% on average. No larger cell was tried, and no second code has repeated a film. Against seven measured couplings of Zn, Ga and O in crystalline oxides and hydroxides, r²SCAN's median miss was 20%, which misses our bar of 15%, LAK's 20% and HSE06's 18%. r²SCAN's were 20 to 26% too small at three Ga, 43% at the one Zn, and up to 17% too large at three O. With semicore potentials, which we tried afterwards, its median miss was 18%. We found none at In or H, or in a film. Sites with no such form, which can be most of them, give no value. Two sites that lead to one form count once, and a quantity is over those that have it in all its methods. The methods share their atoms, so they can agree on a difference that is only the sample's scatter."], "members": [{"member": "In:Ga:Zn = 2:1:2, cooled at 10 K/ps", "note": "Over 4 values, with a standard error of about 3.2. In 1, the form is shallow in r²SCAN, and may ionise in a larger cell. In 3, the form leaves a lasting rearrangement of the film. In 4, the form is of a sort that in HSE06 is almost never as stable as charge +1, except in Ga-rich films with no In.", "r²SCAN": 15.2, "LAK": 16.0}, {"member": "In:Ga:Zn = 1:1:1, cooled at 10 K/ps", "note": "Over 18 values, with a standard error of about 1.6. In 5, the form lies over another that a wider search found at its site. In 18, the form is of a sort that in HSE06 is almost never as stable as charge +1, except in Ga-rich films with no In. In 9, the form leaves a lasting rearrangement of the film. In 5, the form is shallow in r²SCAN, and may ionise in a larger cell.", "r²SCAN": 19.6, "LAK": 20.8, "HSE06": 20.6}, {"member": "In:Ga:Zn = 1:2:1, cooled at 10 K/ps", "note": "Over 17 values, with a standard error of about 1.6. In 17, the form is of a sort that in HSE06 is almost never as stable as charge +1, except in Ga-rich films with no In. In 13, the form leaves a lasting rearrangement of the film. In 2, the form lies over another that a wider search found at its site. In 2, the form is shallow in r²SCAN, and may ionise in a larger cell.", "r²SCAN": 20.6, "LAK": 21.8, "HSE06": 21.6}, {"member": "In:Ga:Zn = 1:4:1, cooled at 10 K/ps", "note": "Over 17 values, with a standard error of about 1.8. In 11, the form leaves a lasting rearrangement of the film. In 17, the form is of a sort that in HSE06 is almost never as stable as charge +1, except in Ga-rich films with no In. In 2, the form is shallow in r²SCAN, and may ionise in a larger cell. In 4, the form lies over another that a wider search found at its site.", "r²SCAN": 22.5, "LAK": 23.5, "HSE06": 23.4}]}, {"quantity": "the mean over a film of the size of ⁷¹Ga's C_Q at the nearest metal to an H on metal at charge −1, in MHz", "methods_and_checks": ["Plane-wave PAW DFT in VASP 6.6.1, with the potentials In_d, Ga_d_GW, Zn, O and H, at 450 eV, in a periodic amorphous cell of about 72 metal atoms, made self-consistent at the one k-point (¼, ¼, ¼). Each run begins with a rough one in PBEsol, which in a charged cell gives a BRMIX warning, as it starts from neutral atoms. Every run is a single point at a structure that r²SCAN relaxed in our DFT code, in a cell that a learned potential had quenched. A defect's structure is a minimum from a search about one site. It needn't be the lowest there, nor its charge the stable one. The cell has one defect for about 100 O, and a uniform background cancels any charge. Its O are matched to the perfect film's by the least movement, which also names any vacant site, and a distance from the defect is from the nearest of that site and its H. r²SCAN and LAK are meta-GGAs, and HSE06 is a screened hybrid. A quadrupole coupling, as NMR sees it, is C_Q = eQV_zz/h, where V_zz is the largest principal value in size of the electric field gradient at the nucleus, with the atoms at rest and no spin. η is that tensor's asymmetry, from 0 to 1, and near 1 the sign of C_Q means little. Q is 2.85783 for ²H, −25.58 for ¹⁷O, 772 for ¹¹⁵In, 107 for ⁷¹Ga and 122 for ⁶⁷Zn, in mb (Pyykkö, Mol. Phys. 116, 1328, 2018), the last good to 8%. The cores are frozen, so their polarisation is left out. The atoms described are any H, any hydroxyl's O, the nearest metal to any H on metal and, where electrons are trapped, the nearby metal or pair of metals whose spheres gain most s electrons in r²SCAN. Beside an H, those must also match the metals that hold the electrons in our DFT code. If that leaves no O or no metal, the most changed one is added, which is that within 4 Å whose 1s level the defect moves most, up or down. In, Ga and Zn count as bonded to O within 2.65, 2.35 and 2.5 Å, and to H within 2.45, 2.2 and 2.25, and H to O within 1.3. Against PySCF's r²SCAN with all electrons in 11 small molecules, the gradients at In, Ga and Zn were on average 10 to 12% too small with the usual potentials, and 2 to 4% with semicore ones, which free the next s and p shells. With either they were about 4% too small at O, and 3% too large at H. In four cells of amorphous InGaZnO₄, semicore potentials raised In's by 10%, Ga's by 9% and Zn's by 4%. No value here is corrected for that. In five defects' cells with the usual potentials, a cutoff of 600 eV or four k-points moved an element's in r²SCAN by under 1% on average. No larger cell was tried, and no second code has repeated a film. Against seven measured couplings of Zn, Ga and O in crystalline oxides and hydroxides, r²SCAN's median miss was 20%, which misses our bar of 15%, LAK's 20% and HSE06's 18%. r²SCAN's were 20 to 26% too small at three Ga, 43% at the one Zn, and up to 17% too large at three O. With semicore potentials, which we tried afterwards, its median miss was 18%. We found none at In or H, or in a film. Sites with no such form, which can be most of them, give no value. Two sites that lead to one form count once, and a quantity is over those that have it in all its methods. The methods share their atoms, so they can agree on a difference that is only the sample's scatter."], "members": [{"member": "In:Ga:Zn = 2:1:2, cooled at 10 K/ps", "note": "Over 5 values, with a standard error of about 2.7. In 5, the form is of a sort that usually isn't the lowest at this charge. In 2, the form leaves a lasting rearrangement of the film."}, {"member": "In:Ga:Zn = 1:1:1, cooled at 10 K/ps", "note": "Over 18 values, with a standard error of about 2.2. In 18, the form is of a sort that usually isn't the lowest at this charge. In 3, the form relaxes to another structure in HSE06. In 5, the form leaves a lasting rearrangement of the film. In 2, the form lies over another that a wider search found at its site.", "r²SCAN": 19.4, "LAK": 19.4, "HSE06": 19.9}, {"member": "In:Ga:Zn = 1:2:1, cooled at 10 K/ps", "note": "Over 15 values, with a standard error of about 2.3. In 9, the form leaves a lasting rearrangement of the film. In 15, the form is of a sort that usually isn't the lowest at this charge.", "r²SCAN": 21.9, "LAK": 22.0, "HSE06": 22.5}, {"member": "In:Ga:Zn = 1:4:1, cooled at 10 K/ps", "note": "Over 21 values, with a standard error of about 1.4. In 7, the form leaves a lasting rearrangement of the film. In 21, the form is of a sort that usually isn't the lowest at this charge.", "r²SCAN": 19.2, "LAK": 19.4}]}, {"quantity": "the mean over a film of the size of ⁷¹Ga's C_Q at the most changed metal within 4 Å at charge +1, in MHz", "methods_and_checks": ["Plane-wave PAW DFT in VASP 6.6.1, with the potentials In_d, Ga_d_GW, Zn, O and H, at 450 eV, in a periodic amorphous cell of about 72 metal atoms, made self-consistent at the one k-point (¼, ¼, ¼). Each run begins with a rough one in PBEsol, which in a charged cell gives a BRMIX warning, as it starts from neutral atoms. Every run is a single point at a structure that r²SCAN relaxed in our DFT code, in a cell that a learned potential had quenched. A defect's structure is a minimum from a search about one site. It needn't be the lowest there, nor its charge the stable one. The cell has one defect for about 100 O, and a uniform background cancels any charge. Its O are matched to the perfect film's by the least movement, which also names any vacant site, and a distance from the defect is from the nearest of that site and its H. r²SCAN and LAK are meta-GGAs, and HSE06 is a screened hybrid. A quadrupole coupling, as NMR sees it, is C_Q = eQV_zz/h, where V_zz is the largest principal value in size of the electric field gradient at the nucleus, with the atoms at rest and no spin. η is that tensor's asymmetry, from 0 to 1, and near 1 the sign of C_Q means little. Q is 2.85783 for ²H, −25.58 for ¹⁷O, 772 for ¹¹⁵In, 107 for ⁷¹Ga and 122 for ⁶⁷Zn, in mb (Pyykkö, Mol. Phys. 116, 1328, 2018), the last good to 8%. The cores are frozen, so their polarisation is left out. The atoms described are any H, any hydroxyl's O, the nearest metal to any H on metal and, where electrons are trapped, the nearby metal or pair of metals whose spheres gain most s electrons in r²SCAN. Beside an H, those must also match the metals that hold the electrons in our DFT code. If that leaves no O or no metal, the most changed one is added, which is that within 4 Å whose 1s level the defect moves most, up or down. In, Ga and Zn count as bonded to O within 2.65, 2.35 and 2.5 Å, and to H within 2.45, 2.2 and 2.25, and H to O within 1.3. Against PySCF's r²SCAN with all electrons in 11 small molecules, the gradients at In, Ga and Zn were on average 10 to 12% too small with the usual potentials, and 2 to 4% with semicore ones, which free the next s and p shells. With either they were about 4% too small at O, and 3% too large at H. In four cells of amorphous InGaZnO₄, semicore potentials raised In's by 10%, Ga's by 9% and Zn's by 4%. No value here is corrected for that. In five defects' cells with the usual potentials, a cutoff of 600 eV or four k-points moved an element's in r²SCAN by under 1% on average. No larger cell was tried, and no second code has repeated a film. Against seven measured couplings of Zn, Ga and O in crystalline oxides and hydroxides, r²SCAN's median miss was 20%, which misses our bar of 15%, LAK's 20% and HSE06's 18%. r²SCAN's were 20 to 26% too small at three Ga, 43% at the one Zn, and up to 17% too large at three O. With semicore potentials, which we tried afterwards, its median miss was 18%. We found none at In or H, or in a film. Sites with no such form, which can be most of them, give no value. Two sites that lead to one form count once, and a quantity is over those that have it in all its methods. The methods share their atoms, so they can agree on a difference that is only the sample's scatter."], "members": [{"member": "In:Ga:Zn = 1:1:1, cooled at 10 K/ps", "note": "Over 26 values, with a standard error of about 1.0. In 8, the form leaves a lasting rearrangement of the film. In 4, the form lies over another that a wider search found at its site.", "r²SCAN": 17.2, "HSE06": 17.9}, {"member": "In:Ga:Zn = 1:2:1, cooled at 10 K/ps", "note": "Over 9 values, with a standard error of about 1.2. In 1, the form leaves a lasting rearrangement of the film.", "r²SCAN": 18.2, "LAK": 18.3, "HSE06": 18.8}, {"member": "In:Ga:Zn = 1:4:1, cooled at 10 K/ps", "note": "Over 24 values, with a standard error of about 1.3. In 3, the form leaves a lasting rearrangement of the film. In 2, the form lies over another that a wider search found at its site.", "LAK": 19.4, "HSE06": 20.0}]}]}